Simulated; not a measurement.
{"formula": "CmAs", "space_group": "Fm-3m", "property": "optical response and colour of a metal", "method": {"name": "r²SCAN+rVV10", "program": "dft", "known_error": "In our tests on 21 metals, its reflectance near 633 nm missed the measured one by 4 percentage points in the median, but by 19 to 28 in copper, TiN and AuAl₂, and in an earlier test by 38 in VN."}, "notes": ["The spectrum is that of independent particles, without local fields or spin–orbit coupling. The free electrons' damping isn't calculated, but taken as 0.1 eV. The transitions between bands are smeared by 0.1 eV, and their lifetimes, which would smooth peaks and dips, are left out.", "A reflectance is a flat surface's at normal incidence, and the colour is that of its mirror reflection in daylight. They and ε are means over polarisations. The film is free-standing and has that mean ε, and the sunlight is AM1.5G. The sphere is far smaller than the wavelength, and a value for a range is a mean over photon energy.", "These are the figures of the magnetic order that is given, and can change much with that order. The plasma energy and colour can be far off if the moments are false. Correlation, which makes the electrons of a narrow f band heavier, is left out, so the real plasma energies are probably lower. r²SCAN+rVV10 misplaces the f levels of Cm, so the transitions from or to them are unreliable.", "The lowest plasmon is taken as the first energy at which ε₁ rises through zero with an ε₂ under 2, or under 5 if that zero is sharp. The strongest peak of energy loss can lie far higher. Over 8 eV ε₁ often grazes zero, so the plasmon can be many eV wide, and another zero could have counted. Its energy hasn't been tested against measurement.", "The remaining notes are on the crystal's structure and ground state.", "Nearly all the compounds of Cm from which the hull is built are copies of like elements' compounds, so a missing competing phase is likelier than usual."], "caution": "The crystal's structure or ground state is in some doubt; see the notes after the results.", "structure": {"cell": {"a": 5.908}, "sites": [["Cm", "4a", 0, 0, 0], ["As", "4b", 0.5, 0.5, 0.5]], "relaxed_in": "r²SCAN+rVV10", "starting_structure": "a measured one from the Crystallography Open Database"}, "values": {"unscreened_plasma_energy_of_free_electrons_eV": 2.09, "lowest_plasmon_eV": 12.36, "interband_onset_eV": null, "reflectance_percent": {"450 nm": 34, "550 nm": 36, "633 nm": 36, "650 nm": 36}, "permittivity_at_633_nm": {"ε1": 8.7, "ε2": 9.8}, "interband_ε2": {"0.5 eV": 11, "0.75 eV": 13, "1 eV": 10, "1.25 eV": 10, "1.5 eV": 10, "2 eV": 9.7, "3 eV": 9.7, "5 eV": 8.9}, "colour_CIELAB": {"L*": 66, "a*": 0, "b*": 2, "C*": 2}, "sunlight_absorbed_by_an_opaque_piece_percent": 63, "daylight_through_a_10_nm_film_percent": 40, "absorption_of_a_small_sphere_in_water_um2_per_um3": {"400 to 700 nm": 11, "700 to 1350 nm": 5.4}, "mean_interband_ε2_from_800_to_2500_nm": 11}, "ground_state": {"method": "r²SCAN+rVV10", "program": "dft", "energy_above_hull_meV_per_atom": 0, "magnetic_order": "ferromagnetic"}, "notes_on_the_results": {"notes": ["The mean ε₁ first rises through zero at 0.41 eV, but with an ε₂ of 15 that is too damped to count as a plasmon. The lowest zero that is sharp, or has little loss, is the plasmon at 12.36 eV.", "Up to 8 eV, the mean ε₂ of the transitions between bands has local peaks of 13 at 0.7 eV, 12 at 3.8 eV and 9.4 at 5.4 eV. It is already over 1 at 0.3 eV, the lowest energy that is looked at, so no onset is given. A clear window, in which it stays under 1 just above the plasmon, is looked for only where the plasmon lies under 5 eV.", "The absorption of a small sphere of it in water has no strong, clear peak between 0.5 and 5 eV, but rises to 39 μm² per μm³ by 5 eV. The sphere's plasmon needs ε₁ near −3.5 and a small ε₂.", "The remaining notes are on the crystal's structure and ground state.", "r²SCAN+rVV10 can choose the wrong magnetic order in a metal."]}, "run_times": {"this_property": ["r²SCAN+rVV10 single point with independent-particle optics (2 atoms, 16×16×16 k-mesh, 28 empty bands, spin-polarised): 4.8 min on 4 vCPUs (AMD EPYC)."]}}